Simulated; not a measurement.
{"title": "On fluorinated wurtzite ZnO(10-10), with 11.9 F per nm², one Zn atom takes 2 THF", "sort": "ligand addition", "process": "A model of a step in thermal atomic layer etching. Materials and reagents are varied systematically, so this pair needn't be a known or workable etch.", "surface": "fluorinated wurtzite ZnO(10-10), with 11.9 F per nm². The reacting atom is one of the top Zn atoms, chosen for its bonds to F. It starts with 4 F and 1 O as neighbours, of which no F is terminal.", "notation": "Each energy is that of its equation's right side less the left, so it's negative where energy is released. What isn't in square brackets is a gas. THF is tetrahydrofuran.", "series": [{"series": "On fluorides and fluorinated surfaces, a metal atom takes 2 THF", "what_changes": "the surface", "here": "fluorinated wurtzite ZnO(10-10), with 11.9 F per nm²"}, {"series": "On fluorinated wurtzite ZnO(10-10), with 11.9 F per nm², one Zn atom takes 2 of a neutral base", "what_changes": "the ligand", "here": "THF"}, {"series": "On fluorinated wurtzite ZnO(10-10), with 11.9 F per nm², one Zn atom takes one THF after another", "what_changes": "their number", "here": 2}], "method": {"slab": "The slab was cut from the bulk crystal, with 4 bilayers, of which the lowest 2 are held. Some of the top layer's O were each exchanged for two F, at places that were sought with the learned potential PET-MAD and ranked in r²SCAN+rVV10. That layer is an oxyfluoride, with about a quarter of the F below the surface. Its back has the same ending, which is held too. For this record DFT relaxed all but the 72 held atoms of the slab's 144 (Zn₆₄O₄₈F₃₂), in a periodic cell of 12.23 by 12.23 Å at 116° (1.34 nm²) that is 32.5 Å high.", "dft": "Plane-wave PAW DFT in our DFT code, with a cutoff of 570 eV (around which the plane waves fade out), the Γ point alone, Gaussian smearing of 0.02 eV and a dipole correction. Each gas is one molecule in a box, at the same cutoff. Structures were converged on r²SCAN+rVV10's own forces, to 0.03 eV/Å unless a doubt says otherwise, by our optimiser, in which a learned potential only chooses the next point. Each energy is then a single point with a search for lower electronic states, magnetic ones included. The values in HSE06-D3(BJ), rev-vdW-DF2, RPBE and ωB97M-V are such single points on r²SCAN+rVV10's structures, and not those methods' own minima or saddles. RPBE has no dispersion term, so can put a state that dispersion binds, as it does a large adsorbed molecule, far too high.", "search": "Each changed surface was searched with the potential PET-MAD-S 1.6, learned from r²SCAN without spin, with D3(BJ) added, in 144 to 624 relaxations from random starts, short hot dynamics, ligands placed anew and hops of anions. Only forms in which every ligand is whole and bonded to the reacting atom, and no other metal atom has moved by over 1.6 Å, were counted. Those counts include a deeper search, from new starts and with more moves of anions, for the surface with 2 THF on its Zn atom and the surface without its Zn atom and 2 F. The vacancy was also searched without the limit on moves, which gained 0.1 eV at most. More starts were then made from these states' forms and their relatives' (with other ligands, or more or fewer, on this slab or a like one), and most were first relaxed and ranked with a second learned potential. Such a start led DFT to the given form of [the surface with 1 THF on its Zn atom] and [the surface with 2 THF on its Zn atom]. This record's counts and times leave out that ranking, and the starts that weren't kept. Molecules' shapes and spins were searched with the learned potential OrbMol-v2. DFT relaxed the lowest one or few of each, and its own lowest is given. A lower form may exist."}, "known_errors": ["This sort of step hasn't been checked against measurements on surfaces.", "A search with twice the effort and another seed led DFT to a form of one of the changed surfaces over 0.1 eV lower in 11 of 46 repeated cases (by up to 1.33 eV). Those repeats were made without any deeper search. On halides, slabs with 1.5 to 2.1 times the atoms changed 12 cases' energies by 0.076 eV on average (2.1% of their mean size), and by at most 0.22. VASP, on the same structures and where it found the same total moments, changed 26 cases' energies by 0.035 eV on average (1.3% of their mean size), and by at most 0.18. A finer k-mesh changed 24 cases' energies by 0.007 eV on average (0.2% of their mean size), and by at most 0.08.", "With two or more ligands on the atom, one search alone can miss a far lower form. ", "Molecules and crystals passed our check of the changes between like cases, against measured or tabulated enthalpies, which include the vibrations that these energies lack. r²SCAN+rVV10's mean errors, with their shares of the enthalpies' mean size, were 0.17 eV (5%) for 19 sublimations of halides, 0.10 eV (9%) for 13 gaseous dimers and adducts, 0.31 eV (33%) for 9 gas reactions that each exchange two to four F for Cl (half of it from InF₃ alone) and 0.33 eV (35%) for 4 reactions that form gaseous acetylacetonates. In the first two groups its values mostly lie above the enthalpies. On r²SCAN+rVV10's structures the four shares were 4, 8, 50 and 52% in HSE06-D3(BJ); 11, 10, 39 and 46% in rev-vdW-DF2; 43, 42, 41 and 53% in RPBE; 4, 5, 35 and 24% in ωB97M-V.", "Energies are electronic ones, extrapolated to no smearing, with no zero-point, thermal or entropy terms and no spin–orbit coupling. They hold for this slab and coverage, and the slab's size wasn't varied for this case.", "These are differences between minima. No barrier was calculated, nor any decomposition of the ligands, and each gas is the one written molecule, though some would condense or form larger ones."], "values": [{"quantity": "energy to take up the last ligand", "definition": "[the surface with 1 THF on its Zn atom] + THF → [the surface with 2 THF on its Zn atom]", "eV": {"r²SCAN+rVV10": -1.23, "HSE06-D3(BJ)": -0.85, "rev-vdW-DF2": -0.68, "RPBE": 0.96, "ωB97M-V": -1.12}, "agreement": "The 4 methods with dispersion agree on the sign, and span 0.55 eV, or 45% of r²SCAN+rVV10's value. RPBE, without dispersion, has the opposite sign to r²SCAN+rVV10."}, {"quantity": "energy for the atom to leave with its ligands", "definition": "[the surface with 2 THF on its Zn atom] → [the surface without its Zn atom and 2 F] + ZnF₂(THF)₂", "eV": {"r²SCAN+rVV10": 3.69, "HSE06-D3(BJ)": 3.35, "rev-vdW-DF2": 2.83, "RPBE": 0.62, "ωB97M-V": 3.65}, "agreement": "The 4 methods with dispersion agree on the sign, and span 0.86 eV, or 23% of r²SCAN+rVV10's value. RPBE, without dispersion, has the same sign as r²SCAN+rVV10."}, {"quantity": "energy for the atom to leave as its plain halide", "definition": "[the starting surface] → [the surface without its Zn atom and 2 F] + ZnF₂", "eV": {"r²SCAN+rVV10": 2.76, "HSE06-D3(BJ)": 2.6, "rev-vdW-DF2": 2.21, "RPBE": 1.41, "ωB97M-V": 2.68}, "agreement": "The 4 methods with dispersion agree on the sign, and span 0.55 eV, or 20% of r²SCAN+rVV10's value. RPBE, without dispersion, has the same sign as r²SCAN+rVV10."}, {"quantity": "energy of the whole removal from this site", "definition": "[the starting surface] + 2 THF → [the surface without its Zn atom and 2 F] + ZnF₂(THF)₂", "eV": {"r²SCAN+rVV10": 1.01, "HSE06-D3(BJ)": 1.09, "rev-vdW-DF2": 0.83, "RPBE": 0.74, "ωB97M-V": 1.02}, "agreement": "The 4 methods with dispersion agree on the sign, and span 0.26 eV, or 26% of r²SCAN+rVV10's value. RPBE, without dispersion, has the same sign as r²SCAN+rVV10."}], "notes": ["With 1 THF, 1 of the surface's own O has changed site. That state's energy includes this, on which the methods can differ much.", "With 2 THF, 1 of the surface's own O has changed site. That state's energy includes this, on which the methods can differ much.", "With 2 THF, the Zn atom has moved 4.0 Å from its site, and is already partly removed.", "Around the vacancy, 1 of the surface's own O has changed site. That state's energy includes this, on which the methods can differ much."], "states": {"about": "All of these are r²SCAN+rVV10's, unless a key names another method. An atom's number is its place in the cell, and a bonded neighbour is any atom within about 1.3 times the sum of the covalent radii. A slab's gap and edges are those of the whole thin slab at its k-points, surface states and underside included, so they aren't the material's own. Where a molecule has no bound empty level, its LUMO is a state of its box. The dipole is the whole cell's, and is positive where its positive end is on top. Numbers differ from state to state. Positions are those of the reacting atom, its ligands and their bonded neighbours, or of the atoms around a vacancy, with the vacuum along +z.", "each": [{"state": "the starting surface", "formula": "Zn₆₄O₄₈F₃₂", "bonded_neighbours_Å": {"Zn131": "F139 1.92, F144 1.94, F122 2.08, F107 2.23, O117 2.01"}, "bonds_that_tie_it_to_the_surface_Å": {"Zn131": [1.92, 1.94, 2.01, 2.08, 2.23]}, "bader_charges_e": {"Zn131": 1.46}, "gap_eV": {"r²SCAN+rVV10": 1.79, "HSE06-D3(BJ)": 3.08}, "band_edges_from_the_vacuum_eV": {"r²SCAN+rVV10": {"highest_filled": -7.93, "lowest_empty": -6.14}, "HSE06-D3(BJ)": {"highest_filled": -8.88, "lowest_empty": -5.8}}, "dipole_e_Å": -0.04, "positions_Å": "F107 -1.09 4.79 15.83; O117 0.61 7.13 16.27; F122 1.87 4.48 16.88; Zn131 0.19 5.58 17.47; F139 -0.90 4.21 18.26; F144 0.99 6.71 18.82"}, {"state": "the surface with 1 THF on its Zn atom", "formula": "Zn₆₄C₄H₈O₄₉F₃₂", "other_starts_relaxed_by_dft_lie_higher_by_eV": [0.33, 0.34, 0.35, 0.41], "bonded_neighbours_Å": {"Zn131": "F139 1.92, F144 1.95, O117 1.96, O145 1.97"}, "bonds_that_tie_it_to_the_surface_Å": {"Zn131": [1.92, 1.95, 1.96]}, "ligands'_bonds_to_metal_atoms_Å": ["THF: O145–Zn131 1.97"], "rise_from_its_starting_place_Å": 1.0, "bader_charges_e": {"Zn131": 1.43, "O145": -1.1, "sum over the ligands": 0.11}, "gap_eV": {"r²SCAN+rVV10": 1.74, "HSE06-D3(BJ)": 3.02}, "dipole_e_Å": 0.96}, {"state": "the surface with 2 THF on its Zn atom", "formula": "Zn₆₄C₈H₁₆O₅₀F₃₂", "other_starts_relaxed_by_dft_lie_higher_by_eV": [0.32, 0.35, 0.38, 0.62, 0.62, 0.66, 0.68], "bonded_neighbours_Å": {"Zn131": "F144 1.96, F143 2.06, O158 2.01, O145 2.03, O126 2.04"}, "bonds_that_tie_it_to_the_surface_Å": {"Zn131": [1.96, 2.04, 2.06]}, "ligands'_bonds_to_metal_atoms_Å": ["THF: O145–Zn131 2.03", "THF: O158–Zn131 2.01"], "rise_from_its_starting_place_Å": 1.49, "bader_charges_e": {"Zn131": 1.44, "O145": -1.1, "O158": -1.1, "sum over the ligands": 0.18}, "gap_eV": {"r²SCAN+rVV10": 1.82, "HSE06-D3(BJ)": 3.11}, "band_edges_from_the_vacuum_eV": {"r²SCAN+rVV10": {"highest_filled": -6.0, "lowest_empty": -4.17}, "HSE06-D3(BJ)": {"highest_filled": -6.91, "lowest_empty": -3.8}}, "dipole_e_Å": 1.41, "positions_Å": "O126 -0.82 9.99 17.14; Zn131 -1.03 9.09 18.96; F143 -3.02 9.59 18.77; F144 0.72 8.24 18.76; O145 -1.54 7.42 19.98; C146 -0.98 6.12 19.60; C147 -2.10 5.12 19.87; C148 -2.83 5.75 21.05; C149 -2.81 7.22 20.68; H150 -0.11 5.95 20.23; H151 -0.68 6.18 18.56; H152 -1.72 4.12 20.09; H153 -2.77 5.05 19.01; H154 -2.29 5.57 21.98; H155 -3.85 5.38 21.16; H156 -2.81 7.90 21.53; H157 -3.63 7.48 20.01; O158 -0.67 10.50 20.34; C159 -1.69 11.21 21.11; C160 -1.12 12.60 21.35; C161 0.39 12.39 21.25; C162 0.49 11.38 20.13; H163 -2.61 11.21 20.54; H164 -1.83 10.65 22.04; H165 -1.43 13.01 22.31; H166 -1.45 13.28 20.56; H167 0.79 11.98 22.18; H168 0.93 13.30 21.00; H169 1.37 10.74 20.14; H170 0.39 11.86 19.16"}, {"state": "THF", "formula": "C₄H₈O", "bader_charges_e": {"O1": -1.09}}, {"state": "the surface without its Zn atom and 2 F", "formula": "Zn₆₃O₄₈F₃₀", "other_starts_relaxed_by_dft_lie_higher_by_eV": [0.12, 0.54, 0.57], "bonded_neighbours_Å": {"F141": "Zn113 2.04, Zn101 2.05, Zn132 2.16", "F122": "Zn110 1.92, Zn115 1.98", "Zn113": "O126 1.84, O97 1.94, F124 1.99, F141 2.04", "Zn112": "O127 1.84, O95 1.94, F124 1.99, F106 2.04", "Zn101": "O99 1.93, O79 1.94, O76 1.96, F141 2.05", "Zn135": "O128 1.86, O120 1.96, F139 1.93, F106 2.23", "Zn91": "O78 1.94, O96 1.94, O76 1.95, F106 2.04", "O117": "Zn90 1.93, Zn109 1.94, Zn132 1.97, Zn130 2.05"}, "gap_eV": {"r²SCAN+rVV10": 1.8, "HSE06-D3(BJ)": 3.09}, "dipole_e_Å": 0.03, "positions_Å": "Zn91 -0.54 4.08 14.19; Zn101 1.22 6.85 14.25; Zn112 -2.98 5.39 16.13; Zn113 -1.09 8.41 16.19; O117 2.30 10.07 16.04; F122 2.46 4.15 17.10; Zn135 -1.55 2.36 17.23; F141 0.70 7.43 16.14"}, {"state": "ZnF₂(THF)₂", "formula": "ZnC₈H₁₆O₂F₂", "other_starts_relaxed_by_dft_lie_higher_by_eV": [0.06], "bonded_neighbours_Å": {"Zn1": "F2 1.81, F3 1.81, O4 2.10, O17 2.10"}, "bader_charges_e": {"Zn1": 1.4, "F2": -0.77, "F3": -0.77, "O4": -1.09, "O17": -1.09}, "homo_lumo_gap_eV": {"r²SCAN+rVV10": 6.06, "HSE06-D3(BJ)": 7.07}, "positions_Å": "Zn1 10.04 9.86 9.02; F2 9.86 10.72 10.60; F3 10.86 9.89 7.41; O4 10.58 7.94 9.69; C5 11.70 7.39 8.95; C6 12.93 8.02 9.59; C7 12.47 8.36 11.03; C8 11.01 7.93 11.07; H9 11.56 7.66 7.91; H10 11.68 6.30 9.08; H11 13.79 7.35 9.57; H12 13.20 8.93 9.05; H13 12.55 9.43 11.22; H14 13.06 7.84 11.79; H15 10.89 6.90 11.44; H16 10.36 8.61 11.61; O17 8.04 9.71 8.43; C18 7.84 10.05 7.04; C19 7.80 11.57 7.01; C20 7.32 11.96 8.43; C21 7.17 10.62 9.16; H22 6.88 9.61 6.73; H23 8.66 9.61 6.48; H24 8.81 11.95 6.83; H25 7.15 11.94 6.23; H26 8.07 12.58 8.94; H27 6.38 12.51 8.42; H28 6.15 10.23 9.09; H29 7.52 10.64 10.19"}, {"state": "ZnF₂", "formula": "ZnF₂", "bonded_neighbours_Å": {"Zn1": "F3 1.71, F2 1.71"}, "bader_charges_e": {"Zn1": 1.36, "F3": -0.68}}]}, "run_times": ["r²SCAN+rVV10 relaxation in our DFT code, with the learned potential PET-MAD choosing the steps, 21 runs (141 to 170 atoms): 41 to 564 s each on 16 vCPUs (AMD EPYC, AMD EPYC 9755, Intel Xeon, Intel Xeon 6975P-C).", "r²SCAN+rVV10 single point in our DFT code, with a search for lower electronic states, 21 runs (141 to 170 atoms): 67 to 329 s each on 16 vCPUs (AMD EPYC, AMD EPYC 9755, Intel Xeon, Intel Xeon 6975P-C).", "search for low forms with the learned potential PET-MAD and D3(BJ), 8 runs (141 to 170 atoms): 1,635 to 4,819 s each on 16 vCPUs (AMD EPYC).", "search for low forms with the learned potential PET-MAD and D3(BJ) (144 atoms): 1,918 s on 32 vCPUs (AMD EPYC).", "rev-vdW-DF2 single point in our DFT code, with a search for lower electronic states, 5 runs (141 to 170 atoms): 48 to 181 s each on 16 vCPUs (AMD EPYC, AMD EPYC 9755, Intel Xeon 6975P-C).", "RPBE single point in our DFT code, with a search for lower electronic states, 5 runs (141 to 170 atoms): 33 to 127 s each on 16 vCPUs (AMD EPYC, AMD EPYC 9755, AMD EPYC 9R45).", "HSE06-D3(BJ) single point in our DFT code, with a search for lower electronic states (144 atoms): 15 s on one H200.", "ωB97M-V single point in our DFT code, with a search for lower electronic states (144 atoms): 29 s on one H200.", "HSE06-D3(BJ) single point in our DFT code, with a search for lower electronic states, 2 runs (157 to 170 atoms): 19 s each on one H100.", "ωB97M-V single point in our DFT code, with a search for lower electronic states, 2 runs (157 to 170 atoms): 36 to 37 s each on one H100.", "search for a molecule's low forms with the learned potential OrbMol-v2, 3 runs (3 to 29 atoms): 10 to 151 s each on 8 vCPUs (AMD EPYC, Intel Xeon).", "r²SCAN+rVV10 relaxation of a molecule in our DFT code, with the learned potential OrbMol-v2 choosing the steps, 4 runs (3 to 29 atoms): 16 to 144 s each on 16 vCPUs (AMD EPYC, Intel Xeon).", "r²SCAN+rVV10 single point of a molecule in our DFT code, with a search for lower electronic states, 2 runs (3 to 13 atoms): 30 to 41 s each on 8 vCPUs (AMD EPYC).", "rev-vdW-DF2 single point of a molecule in our DFT code, with a search for lower electronic states, 2 runs (3 to 13 atoms): 16 to 26 s each on 8 vCPUs (AMD EPYC).", "RPBE single point of a molecule in our DFT code, with a search for lower electronic states, 2 runs (3 to 13 atoms): 10 to 13 s each on 8 vCPUs (AMD EPYC).", "HSE06-D3(BJ) single point of a molecule in our DFT code, with a search for lower electronic states, 2 runs (3 to 13 atoms): 22 to 38 s each on 8 vCPUs (AMD EPYC).", "a run of our DFT code that needed more memory (13 atoms): 41 s on 8 vCPUs (AMD EPYC).", "ωB97M-V single point of a molecule in our DFT code, with a search for lower electronic states (13 atoms): 18 s on one H200.", "HSE06-D3(BJ) single point in our DFT code, with a search for lower electronic states, 2 runs (141 atoms): 345 to 509 s each on 16 vCPUs (AMD EPYC, Intel Xeon).", "ωB97M-V single point in our DFT code, with a search for lower electronic states, 2 runs (141 atoms): 937 to 1,202 s each on 16 vCPUs (AMD EPYC).", "r²SCAN+rVV10 single point of a molecule in our DFT code, with a search for lower electronic states, 2 runs (29 atoms): 58 to 74 s each on 16 vCPUs (AMD EPYC).", "rev-vdW-DF2 single point of a molecule in our DFT code, with a search for lower electronic states (29 atoms): 65 s on 16 vCPUs (Intel Xeon).", "RPBE single point of a molecule in our DFT code, with a search for lower electronic states (29 atoms): 22 s on 16 vCPUs (AMD EPYC).", "HSE06-D3(BJ) single point of a molecule in our DFT code, with a search for lower electronic states (29 atoms): 134 s on 16 vCPUs (AMD EPYC).", "ωB97M-V single point of a molecule in our DFT code, with a search for lower electronic states (29 atoms): 271 s on 16 vCPUs (AMD EPYC).", "ωB97M-V single point of a molecule in our DFT code, with a search for lower electronic states (3 atoms): 60 s on 8 vCPUs (AMD EPYC)."]}